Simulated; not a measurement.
{"formula": "Zr6Rh2N", "space_group": "P2_1/c", "property": "electric field gradients and quadrupole couplings", "method": {"name": "r²SCAN", "program": "dft", "known_error": "In our tests on 74 crystals, 83 quadrupole couplings of various elements lay typically 10% from the measured ones, and within 25% four times in five, though small ones can be far off."}, "notes": ["The gradients are for atoms at rest. Vzz is the tensor's principal value of largest size. A coupling is the size of eQVzz/h, for the isotope's tabulated quadrupole moment Q (Stone, IAEA, INDC(NDS)-0833, 2021). A site's number counts its element's sites in the structure's order."], "caution": "Some of these results are doubtful; see the notes after them.", "structure": {"cell": {"a": 5.948, "b": 6.404, "c": 10.679, "beta": 121.74}, "sites": [["Zr", "4e", 0.1115, 0.0222, 0.2416], ["Zr", "4e", 0.2328, 0.6916, 0.0555], ["Zr", "4e", 0.3676, 0.1841, 0.0579], ["Rh", "4e", 0.315, 0.0998, 0.7556], ["N", "2a", 0, 0, 0]], "relaxed_in": "r²SCAN", "starting_structure": "a calculated one from the Alexandria database"}, "values": {"sites": {"Zr1": {"Vzz_1e21_V_per_m2": 6.8, "asymmetry": 0.35, "isotope": "91Zr", "quadrupole_coupling_size_MHz": 28.9, "highest_NQR_line_MHz": 8.49}, "Zr2": {"Vzz_1e21_V_per_m2": 5.47, "asymmetry": 0.61, "isotope": "91Zr", "quadrupole_coupling_size_MHz": 23.3, "highest_NQR_line_MHz": 6.57}, "Zr3": {"Vzz_1e21_V_per_m2": 3.79, "asymmetry": 0.29, "isotope": "91Zr", "quadrupole_coupling_size_MHz": 16.1, "highest_NQR_line_MHz": 4.75}, "Rh": {"Vzz_1e21_V_per_m2": 12.1, "asymmetry": 0.11}, "N": {"Vzz_1e21_V_per_m2": 0.61, "asymmetry": 0.84, "Vzz_axis": "at 75° to its shortest bond (to Zr)", "isotope": "14N", "quadrupole_coupling_size_MHz": 0.303, "highest_NQR_line_MHz": 0.292}}}, "ground_state": {"method": "r²SCAN", "program": "dft", "energy_above_hull_meV_per_atom": 54, "magnetic_order": "none"}, "notes_on_the_results": {"notes": ["By Löwdin's projections, N's p orbital along the axis of Vzz holds 1.40 electrons, and the two across it 1.41 each on average. These counts move charge from anions to cations, so they compare only between sites with like neighbours, and to about 0.03 electron. In our tests an imbalance of under 0.2 electron followed the gradient poorly.", "At Zr1, Zr2, Zr3 and Rh, a coarser mesh of k-points may change the gradient by up to a quarter, or by 0.04 × 10²¹ V/m² where it is small.", "Where the asymmetry is near 1, Vzz's sign and axis say little."]}, "run_times": {"this_property": ["r²SCAN single point with electric field gradients, 2 runs (18 atoms): 11 s (280 k-points) and 40 s (560 k-points) on 16 vCPUs.", "r²SCAN single point (18 atoms, 280 k-points): 36 s on 16 vCPUs (Intel Xeon).", "Together these used 23 vCPU-minutes."]}}